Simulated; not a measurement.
{"series": "AlN with 4 X on cation sites and 4 Zr on cation sites, in a cell of 48 formula units, as a film at 0% strain", "what_changes": "the element X", "about": "These values are gathered from the members' own records, and the series may have further members that aren't given here. A pair of members is compared in the methods that have both. The methods disagree on it if two put it in opposite orders, each by more than any stated margin, and it's otherwise too close to tell if one is within that margin. Signs are counted likewise. A percentage is null where the mean size is within the margin. Agreement between methods doesn't show that they're right.", "quantities": [{"quantity": "the wurtzite phase's gap, in eV", "methods_and_checks": ["DFT, from structures that the learned potential PET-MAD proposed. Each semilocal functional has its own relaxations, and any other method is a single point on those of r²SCAN+rVV10. A film is a bulk cell, strained from its own composition's stress-free wurtzite phase. The gap counts a defect's level. The nearest checks against measurements follow. The HSE06 gap, against AlScN, AlBN, AlYN and ZnMgO films: 12% off on 13 values (mark 10%); the changes are 39% off; 7 of 8 go the right way. This missed our marks."], "members": [{"member": "Mg", "r²SCAN+rVV10": 2.93, "r²SCAN": 2.94, "PBEsol": 2.52, "LDA": 2.51, "HSE06": 3.73}, {"member": "Ca", "r²SCAN+rVV10": 2.63, "r²SCAN": 2.65, "PBEsol": 2.26, "LDA": 2.24, "HSE06": 3.46}, {"member": "Zn", "r²SCAN+rVV10": 2.7, "r²SCAN": 2.72, "PBEsol": 2.34, "LDA": 2.32, "HSE06": 3.53}], "agreement": {"margin": 0.03, "all methods": {"on_each_member's_sign": {"agree": 3, "disagree": 0}, "on_each_pair's_order": {"agree": 3, "disagree": 0}}, "r²SCAN against r²SCAN+rVV10": {"on_each_member's_sign": {"agree": 3, "disagree": 0}, "on_each_pair's_order": {"agree": 3, "disagree": 0}, "mean_difference": 0.0167, "mean_absolute_difference_as_percent_of_the_mean_size": 0.6, "mean_absolute_difference_in_changes_between_members_as_percent_of_their_mean_size": 3.3}, "PBEsol against r²SCAN+rVV10": {"on_each_member's_sign": {"agree": 3, "disagree": 0}, "on_each_pair's_order": {"agree": 3, "disagree": 0}, "mean_difference": -0.38, "mean_absolute_difference_as_percent_of_the_mean_size": 13.8, "mean_absolute_difference_in_changes_between_members_as_percent_of_their_mean_size": 16.7}, "LDA against r²SCAN+rVV10": {"on_each_member's_sign": {"agree": 3, "disagree": 0}, "on_each_pair's_order": {"agree": 3, "disagree": 0}, "mean_difference": -0.397, "mean_absolute_difference_as_percent_of_the_mean_size": 14.4, "mean_absolute_difference_in_changes_between_members_as_percent_of_their_mean_size": 13.3}, "HSE06 against r²SCAN+rVV10": {"on_each_member's_sign": {"agree": 3, "disagree": 0}, "on_each_pair's_order": {"agree": 3, "disagree": 0}, "mean_difference": 0.82, "mean_absolute_difference_as_percent_of_the_mean_size": 29.8, "mean_absolute_difference_in_changes_between_members_as_percent_of_their_mean_size": 10.0}}}, {"quantity": "the barrier to uniform reversal by the layered hexagonal structure, in meV per formula unit", "methods_and_checks": ["DFT, from structures that the learned potential PET-MAD proposed. Each semilocal functional has its own relaxations, and any other method is a single point on those of r²SCAN+rVV10. A film is a bulk cell, strained from its own composition's stress-free wurtzite phase. A barrier is its top over the starting state, so it leaves out the larger climb from any lower structure on the way. Barriers have no measured values. The nearest checks against measurements follow, for r²SCAN+rVV10. The steepest slope of a uniform reversal's energy against its polarisation, in stress-free cells, against alloy films' coercive fields: 4.0 times as large on 9 values (mark 50%). This missed our marks. In clamped AlScN it's 6 times. Films switch by nuclei and moving walls. That slope's relative changes, against those of coercive fields: the changes are 39% off; 12 of 14 go the right way. This met our marks."], "members": [{"member": "Mg", "r²SCAN+rVV10": 323.7, "r²SCAN": 328.9, "PBEsol": 288.0, "LDA": 291.4, "HSE06": 318.2}, {"member": "Ca", "r²SCAN+rVV10": 362.6, "r²SCAN": 367.8, "PBEsol": 319.7, "LDA": 323.2, "HSE06": 357.6}, {"member": "Zn", "r²SCAN+rVV10": 358.0, "r²SCAN": 362.3, "PBEsol": 321.6, "LDA": 329.1, "HSE06": 353.6}], "agreement": {"margin": 2.0, "all methods": {"on_each_member's_sign": {"agree": 3, "disagree": 0}, "on_each_pair's_order": {"agree": 2, "disagree": 1}}, "r²SCAN against r²SCAN+rVV10": {"on_each_member's_sign": {"agree": 3, "disagree": 0}, "on_each_pair's_order": {"agree": 3, "disagree": 0}, "mean_difference": 4.9, "mean_absolute_difference_as_percent_of_the_mean_size": 1.4, "mean_absolute_difference_in_changes_between_members_as_percent_of_their_mean_size": 2.3}, "PBEsol against r²SCAN+rVV10": {"on_each_member's_sign": {"agree": 3, "disagree": 0}, "on_each_pair's_order": {"agree": 2, "disagree": 0, "too_close_to_tell": 1}, "mean_difference": -38.3, "mean_absolute_difference_as_percent_of_the_mean_size": 11.0, "mean_absolute_difference_in_changes_between_members_as_percent_of_their_mean_size": 18.5}, "LDA against r²SCAN+rVV10": {"on_each_member's_sign": {"agree": 3, "disagree": 0}, "on_each_pair's_order": {"agree": 2, "disagree": 1}, "mean_difference": -33.5, "mean_absolute_difference_as_percent_of_the_mean_size": 9.6, "mean_absolute_difference_in_changes_between_members_as_percent_of_their_mean_size": 27.0}, "HSE06 against r²SCAN+rVV10": {"on_each_member's_sign": {"agree": 3, "disagree": 0}, "on_each_pair's_order": {"agree": 3, "disagree": 0}, "mean_difference": -4.97, "mean_absolute_difference_as_percent_of_the_mean_size": 1.4, "mean_absolute_difference_in_changes_between_members_as_percent_of_their_mean_size": 2.8}}}, {"quantity": "the barrier on the lowest free path found, in meV per formula unit", "methods_and_checks": ["DFT, from structures that the learned potential PET-MAD proposed. Each semilocal functional has its own relaxations, and any other method is a single point on those of r²SCAN+rVV10. A film is a bulk cell, strained from its own composition's stress-free wurtzite phase. A barrier is its top over the starting state, so it leaves out the larger climb from any lower structure on the way. On a free path the rows of atoms needn't reverse in step, so its barrier depends on the cell's size. The main method is r²SCAN+rVV10. The other methods have only the saddle that is highest in the main one. Barriers have no measured values. The nearest checks against measurements follow, for r²SCAN+rVV10. The steepest slope of a uniform reversal's energy against its polarisation, in stress-free cells, against alloy films' coercive fields: 4.0 times as large on 9 values (mark 50%). This missed our marks. In clamped AlScN it's 6 times. Films switch by nuclei and moving walls. That slope's relative changes, against those of coercive fields: the changes are 39% off; 12 of 14 go the right way. This met our marks."]}, {"quantity": "the polarisation that reverses by the layered hexagonal structure, in μC/cm²", "methods_and_checks": ["DFT, from structures that the learned potential PET-MAD proposed. Each semilocal functional has its own relaxations, and any other method is a single point on those of r²SCAN+rVV10. A film is a bulk cell, strained from its own composition's stress-free wurtzite phase. The nearest checks against measurements follow, for r²SCAN+rVV10. The polarisation, against the remanent one of AlScN, AlBN, AlYN, AlGdN, GaScN and ZnMgO films: 7% off on 15 values (mark 10%); the changes are 37% off; 6 of 6 go the right way. This met our marks."], "members": [{"member": "Mg", "r²SCAN+rVV10": 123.7, "r²SCAN": 123.7, "PBEsol": 122.5, "LDA": 124.0}, {"member": "Ca", "r²SCAN+rVV10": 122.1, "r²SCAN": 122.0, "PBEsol": 121.0, "LDA": 122.4}, {"member": "Zn", "r²SCAN+rVV10": 125.2, "r²SCAN": 125.0, "PBEsol": 124.0, "LDA": 125.8}], "agreement": {"margin": 0.3, "all methods": {"on_each_member's_sign": {"agree": 3, "disagree": 0}, "on_each_pair's_order": {"agree": 3, "disagree": 0}}, "r²SCAN against r²SCAN+rVV10": {"on_each_member's_sign": {"agree": 3, "disagree": 0}, "on_each_pair's_order": {"agree": 3, "disagree": 0}, "mean_difference": -0.1, "mean_absolute_difference_as_percent_of_the_mean_size": 0.1, "mean_absolute_difference_in_changes_between_members_as_percent_of_their_mean_size": 6.5}, "PBEsol against r²SCAN+rVV10": {"on_each_member's_sign": {"agree": 3, "disagree": 0}, "on_each_pair's_order": {"agree": 3, "disagree": 0}, "mean_difference": -1.17, "mean_absolute_difference_as_percent_of_the_mean_size": 0.9, "mean_absolute_difference_in_changes_between_members_as_percent_of_their_mean_size": 3.2}, "LDA against r²SCAN+rVV10": {"on_each_member's_sign": {"agree": 3, "disagree": 0}, "on_each_pair's_order": {"agree": 3, "disagree": 0}, "mean_difference": 0.4, "mean_absolute_difference_as_percent_of_the_mean_size": 0.3, "mean_absolute_difference_in_changes_between_members_as_percent_of_their_mean_size": 9.7}}}]}